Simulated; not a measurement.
{"formula": "Cu3MgFe2O8", "space_group": "R-3m", "property": "magnetic ground state among collinear orders", "method": {"name": "r²SCAN+U (U = 2.5 eV on Fe)", "program": "dft", "known_error": "On oxides and halides with a U in our tests, it told rightly whether a magnet has a net moment or is an antiferromagnet in 158 of 184, missed measured ordered moments by 0.3 μB on average, and gave an order to 10 of 11 that really have none. Its competing phases and elements may have used one too. Put on one zero, their energies agreed within 0.13 meV per atom in nine of ten, but about one magnetic run in fifty ended in another state."}, "notes": ["The moments are spins alone, and a site's is that within a sphere whose radius is about 0.4 of its atom's shortest bond.", "A label such as O1 counts that element's sites, in the structure's order.", "The polarisation is averaged over about 0.1 eV.", "r²SCAN binds monovalent Cu in oxides too weakly against divalent Cu and the metal, by about 0.1 eV for each Cu atom in our test against measurement. So it makes Cu₂O unstable against CuO and Cu, though the real one is stable."], "caution": "Some of these results are doubtful; see the notes after them.", "values": {"magnetic_order": "ferrimagnetic", "kind_of_order_is_decided_in_this_method": true, "net_moment_μB_per_formula_unit": 5.0, "magnetisation_T": 0.41, "site_moments_μB": {"Cu": -0.85, "Fe": 3.71, "O1": -0.17, "O2": -0.08}, "spin_polarisation_at_fermi_level_percent": 100, "whole_band_gap_of_the_insulating_spin_eV": 2.23, "list_of_orders": [{"order": "the ground state's order (spins opposed in none of the Cu–Cu pairs at 2.95 Å, all of the Cu–Fe pairs at 3.41 Å, all at 3.52 Å and none of the Fe–Fe pairs at 3.68 Å)", "energy_meV_per_magnetic_atom": -171}, {"order": "spins opposed in none of the Cu–Cu pairs at 2.95 Å, all of the Cu–Fe pairs at 3.41 Å, none at 3.52 Å and all of the Fe–Fe pairs at 3.68 Å", "energy_meV_per_magnetic_atom": -126}, {"order": "spins opposed in 2/3 of the Cu–Cu pairs at 2.95 Å, 2/3 of the Cu–Fe pairs at 3.41 Å, 2/3 at 3.52 Å and none of the Fe–Fe pairs at 3.68 Å", "energy_meV_per_magnetic_atom": -94}, {"order": "parallel spins", "energy_meV_per_magnetic_atom": 0}]}, "structure": {"cell": {"a": 5.864, "c": 14.327}, "sites": [["Cu", "9d", 0.5, 0, 0.5], ["Mg", "3a", 0, 0, 0], ["Fe", "6c", 0, 0, 0.3794], ["O", "6c", 0, 0, 0.2479], ["O", "18h", 0.158, 0.842, 0.089]], "relaxed_in": "r²SCAN+U (U = 2.5 eV on Fe)", "starting_structure": "a calculated one, made by putting other elements into a structure from the Materials Project or the Crystallography Open Database and relaxing it with the learned potential PET-OMat"}, "ground_state": {"method": "r²SCAN+U", "program": "dft", "energy_above_hull_meV_per_atom": 21}, "notes_on_the_results": {"notes": ["By their coarse meshes of k-points, the list's energies can be several meV off.", "Spins are parallel out to 2.93 Å, and opposed in all of the Cu–Fe pairs at 3.40 Å and in none of the Fe–Fe pairs at 3.46 Å.", "This is the lowest state found from 11 collinear starts. The list's distances and energies, per Cu or Fe atom, are from rougher runs with fewer k-points, on the structure relaxed from parallel spins. With the two compared states relaxed and with the full k-points, this state lies 188 meV per Cu or Fe atom below parallel spins. The list leaves out further states, from −88 up.", "The electrons with a U may settle in several states, and this is the lowest that a search found in this cell.", "It is a half-metal, with its gap in the minority spin.", "The crystal comes out as a metal with its U, which suits insulators: a U favours moments, and an order of charges or orbitals that would open a gap can be missed."]}}